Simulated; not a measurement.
{"formula": "Zn2MnSe3", "space_group": "Cc", "property": "infrared spectrum", "method": {"name": "r²SCAN, from the harmonic vibrations at Γ and the Born charges, with those charges from Berry phases, and with the electronic permittivity in PBEsol+U (U = 3.9 eV on Mn)", "program": "dft", "known_error": "In our tests of r²SCAN on 200 measured infrared and Raman lines of 41 crystals, half of the frequencies were within 1.6% and nine in ten within 7%, soft ones worst, but no intensity was compared with a measurement; none of those tests was on a magnet."}, "notes": ["By symmetry, the optical modes are 16A′ + 17A″, seen in both Raman and infrared spectra.", "Only a few kinds of bond are examined in naming a mode's motion, so it may also stretch others.", "The magnetic order has less symmetry than the atoms, and the modes are averaged over its domains, so any splitting that it causes is left out.", "The lines are at their harmonic, transverse frequencies. Stability away from Γ wasn't calculated. Intensities are areas, averaged over directions and for a mole of the formula as it's written. A relative one has the largest as 100. Brackets give the direction of the field that is absorbed. Only the main shares of the kinetic energy are given.", "The remaining notes are on the crystal's structure and ground state.", "r²SCAN can choose the wrong magnetic order, or give one to a crystal that really has none."], "caution": "Some of these results are doubtful; see the notes after them.", "structure": {"cell": {"a": 7.024, "b": 12.175, "c": 6.989, "beta": 109.31}, "sites": [["Zn", "4a", -0.0001, 0.0835, -0.0004], ["Zn", "4a", 0, 0.2474, 0.5], ["Mn", "4a", 0.0007, 0.4165, 0.9994], ["Se", "4a", 0.1184, 0.0822, 0.3721], ["Se", "4a", 0.1285, 0.2461, 0.8731], ["Se", "4a", 0.1297, 0.412, 0.3807]], "relaxed_in": "r²SCAN", "starting_structure": "a calculated one from the Alexandria database"}, "values": {"infrared_active_lines": 33, "strongest_line_cm-1": 199, "its_intensity_km_per_mol": 175, "total_intensity_km_per_mol": 1016, "highest_polar_longitudinal_frequency_cm-1": 249, "lines": [{"frequency_cm-1": 52, "symmetry": "A′ (⊥ b)", "relative_intensity": 0, "raman_active": true, "kinetic_energy": "Se 51%, Zn 33%, Mn 16%"}, {"frequency_cm-1": 52, "symmetry": "A″ (∥ b)", "relative_intensity": 0, "raman_active": true, "kinetic_energy": "Se 50%, Zn 37%"}, {"frequency_cm-1": 65, "symmetry": "A″ (∥ b)", "relative_intensity": 0, "raman_active": true, "kinetic_energy": "Se 50%, Mn 30%, Zn 21%"}, {"frequency_cm-1": 67, "symmetry": "A′ (⊥ b)", "relative_intensity": 0, "raman_active": true, "kinetic_energy": "Se 45%, Zn 44%"}, {"frequency_cm-1": 72, "symmetry": "A″ (∥ b)", "relative_intensity": 0, "raman_active": true, "kinetic_energy": "Zn 50%, Se 41%"}, {"frequency_cm-1": 75, "symmetry": "A′ (⊥ b)", "relative_intensity": 0, "raman_active": true, "kinetic_energy": "Se 45%, Zn 33%, Mn 23%"}, {"frequency_cm-1": 90, "symmetry": "A′ (⊥ b)", "relative_intensity": 0, "raman_active": true, "kinetic_energy": "Zn 43%, Se 40%, Mn 17%"}, {"frequency_cm-1": 91, "symmetry": "A″ (∥ b)", "relative_intensity": 0, "raman_active": true, "kinetic_energy": "Se 41%, Zn 40%, Mn 19%"}, {"frequency_cm-1": 94, "symmetry": "A′ (⊥ b)", "relative_intensity": 0, "raman_active": true, "kinetic_energy": "Zn 47%, Se 37%, Mn 16%"}, {"frequency_cm-1": 94, "symmetry": "A″ (∥ b)", "relative_intensity": 0, "raman_active": true, "kinetic_energy": "Zn 50%, Se 36%"}, {"frequency_cm-1": 160, "symmetry": "A″ (∥ b)", "relative_intensity": 0, "raman_active": true, "kinetic_energy": "Se 67%, Zn 25%"}, {"frequency_cm-1": 161, "symmetry": "A′ (⊥ b)", "relative_intensity": 0, "raman_active": true, "kinetic_energy": "Se 68%, Zn 23%"}, {"frequency_cm-1": 164, "symmetry": "A″ (∥ b)", "relative_intensity": 0, "raman_active": true, "kinetic_energy": "Se 47%, Zn 44%"}, {"frequency_cm-1": 164, "symmetry": "A″ (∥ b)", "relative_intensity": 0, "raman_active": true, "kinetic_energy": "Se 51%, Zn 41%"}, {"frequency_cm-1": 166, "symmetry": "A′ (⊥ b)", "relative_intensity": 0, "raman_active": true, "kinetic_energy": "Se 54%, Zn 37%"}, {"frequency_cm-1": 190, "symmetry": "A″ (∥ b)", "relative_intensity": 15, "raman_active": true, "kinetic_energy": "Zn 52%, Se 40%", "motion": "stretches Zn–Se"}, {"frequency_cm-1": 191, "symmetry": "A′ (⊥ b)", "relative_intensity": 9, "raman_active": true, "kinetic_energy": "Zn 53%, Se 38%", "motion": "stretches Zn–Se"}, {"frequency_cm-1": 193, "symmetry": "A″ (∥ b)", "relative_intensity": 5, "raman_active": true, "kinetic_energy": "Se 52%, Zn 44%", "motion": "stretches Zn–Se"}, {"frequency_cm-1": 194, "symmetry": "A′ (⊥ b)", "relative_intensity": 19, "raman_active": true, "kinetic_energy": "Se 51%, Zn 46%", "motion": "stretches Zn–Se"}, {"frequency_cm-1": 199, "symmetry": "A′ (⊥ b)", "relative_intensity": 100, "raman_active": true, "kinetic_energy": "Se 51%, Zn 48%", "motion": "stretches Zn–Se"}, {"frequency_cm-1": 201, "symmetry": "A″ (∥ b)", "relative_intensity": 32, "raman_active": true, "kinetic_energy": "Se 55%, Zn 44%", "motion": "stretches Zn–Se"}, {"frequency_cm-1": 203, "symmetry": "A′ (⊥ b)", "relative_intensity": 96, "raman_active": true, "kinetic_energy": "Se 52%, Zn 45%", "motion": "stretches Zn–Se"}, {"frequency_cm-1": 203, "symmetry": "A″ (∥ b)", "relative_intensity": 38, "raman_active": true, "kinetic_energy": "Se 56%, Zn 41%", "motion": "stretches Zn–Se"}, {"frequency_cm-1": 204, "symmetry": "A′ (⊥ b)", "relative_intensity": 68, "raman_active": true, "kinetic_energy": "Se 54%, Zn 38%", "motion": "stretches Zn–Se"}, {"frequency_cm-1": 207, "symmetry": "A″ (∥ b)", "relative_intensity": 34, "raman_active": true, "kinetic_energy": "Se 59%, Zn 35%", "motion": "stretches Zn–Se"}, {"frequency_cm-1": 208, "symmetry": "A′ (⊥ b)", "relative_intensity": 4, "raman_active": true, "kinetic_energy": "Se 52%, Zn 35%", "motion": "stretches Zn–Se"}, {"frequency_cm-1": 210, "symmetry": "A″ (∥ b)", "relative_intensity": 40, "raman_active": true, "kinetic_energy": "Se 55%, Zn 32%", "motion": "stretches Zn–Se"}, {"frequency_cm-1": 220, "symmetry": "A′ (⊥ b)", "relative_intensity": 56, "raman_active": true, "kinetic_energy": "Mn 51%, Se 45%", "motion": "stretches Mn–Se"}, {"frequency_cm-1": 223, "symmetry": "A″ (∥ b)", "relative_intensity": 0, "raman_active": true, "kinetic_energy": "Mn 54%, Se 43%", "motion": "stretches Mn–Se"}, {"frequency_cm-1": 225, "symmetry": "A′ (⊥ b)", "relative_intensity": 14, "raman_active": true, "kinetic_energy": "Se 55%, Mn 40%", "motion": "stretches Mn–Se"}, {"frequency_cm-1": 226, "symmetry": "A″ (∥ b)", "relative_intensity": 27, "raman_active": true, "kinetic_energy": "Se 51%, Mn 45%", "motion": "stretches Mn–Se"}, {"frequency_cm-1": 227, "symmetry": "A′ (⊥ b)", "relative_intensity": 20, "raman_active": true, "kinetic_energy": "Se 50%, Mn 47%", "motion": "stretches Mn–Se"}, {"frequency_cm-1": 227, "symmetry": "A″ (∥ b)", "relative_intensity": 3, "raman_active": true, "kinetic_energy": "Se 51%, Mn 45%", "motion": "stretches Mn–Se"}]}, "ground_state": {"method": "r²SCAN", "program": "dft", "energy_above_hull_meV_per_atom": 10, "magnetic_order": "antiferromagnetic"}, "notes_on_the_results": {"notes": ["Those differ slightly, which adds to the error of any difference between the runs, and can by itself fail a check.", "HSE06 gave no electronic permittivity. The response to a field didn't converge with the k-points of our usual mesh, and no finer one was run. So PBEsol stood in for HSE06, with a U of 3.9 eV on Mn. In our tests PBEsol+U's value was 8 to 34% above HSE06's in seven magnets, and 81% in one with a narrow gap, so it doesn't compare well with another crystal's in HSE06.", "The second strongest line, at 203 cm⁻¹, is 96% as strong as the strongest, so a small error could make them change places.", "The Born charges, as means over directions and each element's atoms, are 2.07 for Zn, 1.86 for Mn and −2.00 for Se.", "The remaining notes are on the crystal's structure and ground state.", "Without a U, the gap in r²SCAN of a compound with moments on an open d shell can be several times too narrow."]}, "run_times": {"this_property": ["r²SCAN finite-difference Γ-point phonons with their ground state (24 atoms, 32 k-points, spin-polarised): 26 min on 16 vCPUs (AMD EPYC).", "r²SCAN single point with Berry-phase polarisation, 73 runs (24 atoms, 60 k-points, spin-polarised): 59 s to 2.0 min each on 16 vCPUs, summing to 90 min.", "HSE06 single point (24 atoms, 12 k-points, spin-polarised): 72 s on 16 vCPUs (AMD EPYC).", "HSE06 DFPT permittivity and Born charges with their ground state (24 atoms, 12 k-points, spin-polarised): 53 min on 32 vCPUs (AMD EPYC).", "PBEsol+U single point, 2 runs (24 atoms, spin-polarised): 19 s (24 k-points) and 47 s (80 k-points) on 16 vCPUs (AMD EPYC).", "PBEsol+U single point with band energies, 2 runs (24 atoms, 80 k-points, spin-polarised): 63 s (bands at 22 k-points) and 2.2 min (bands at 103 k-points) on 16 vCPUs (AMD EPYC).", "PBEsol+U DFPT permittivity and Born charges with their ground state (24 atoms, 12 k-points, spin-polarised): 6.7 min on 16 vCPUs (AMD EPYC).", "PBEsol+U DFPT permittivity and Born charges with their ground state (24 atoms, 32 k-points, 90-point k-mesh for the density and further k-points of its own for the field's response, spin-polarised): 4.0 min on 32 vCPUs (AMD EPYC).", "Together these used 65 vCPU-hours."]}}